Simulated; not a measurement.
{"formula": "BaTiS3", "space_group": "Cc", "property": "spin–orbit splittings at the band edges", "method": {"name": "r²SCAN with spin–orbit coupling", "program": "dft", "known_error": "In our tests on 11 semiconductors with no atom heavier than tellurium, r²SCAN's split-off energies were typically 5% under the measured ones (in Carrier and Wei, arXiv:cond-mat/0403409), while its gaps are usually too narrow, and its spin splittings have had only one test against measurement (Sakano et al., arXiv:1205.3005)."}, "notes": ["The bands, and so the gap, were made self-consistent with spin–orbit coupling, with no atom moved."], "structure": {"cell": {"a": 6.837, "b": 11.795, "c": 5.933, "beta": 97.62}, "sites": [["Ba", "4a", 0, 0.1708, 0], ["Ti", "4a", 0.0072, 0.4777, 0.7136], ["S", "4a", 0.0043, 0.324, 0.4917], ["S", "4a", 0.2522, 0.4251, 0.0352], ["S", "4a", 0.2633, 0.0747, 0.4579]], "relaxed_in": "r²SCAN", "starting_structure": "a calculated one from the Alexandria database"}, "values": {"r²SCAN_gap_without_the_coupling_eV": 0.66, "r²SCAN_gap_with_the_coupling_eV": 0.66, "valence_top_at": "Γ", "conduction_bottom_at": "Γ", "valence_spin_splitting_meV": 0, "valence_spin_splitting_coefficient_α_eV_Å": "under 0.05", "conduction_spin_splitting_meV": 0, "conduction_spin_splitting_coefficient_α_eV_Å": "under 0.05"}, "measured": ["Measured on BaTiS3 (hexagonal room-temperature phase, P63cm): band gap 0.3 eV (300 K, scanning tunnelling spectroscopy).", "Measured on BaTiS3 (hexagonal, P63cm): band gap 0.3 eV (approximate value)."], "ground_state": {"method": "r²SCAN", "program": "dft", "energy_above_hull_meV_per_atom": 0, "magnetic_order": "none"}, "notes_on_the_results": {"notes": ["Without the coupling, neither edge is a threefold level that lies clear of the other bands, so no split-off energy is given.", "Spins at the valence edge: the band's two branches lie within 1 meV of each other. Near Γ they have no splitting that is linear in k, or one with a coefficient under 0.05 eV Å. The fit gives about 0.035, which is too small to be resolved here.", "Spins at the conduction edge: the band's two branches lie within 1 meV of each other. Near Γ they have no splitting that is linear in k, or one with a coefficient under 0.05 eV Å. The fit gives about 0.044, which is too small to be resolved here.", "The remaining notes are on the crystal's structure and ground state.", "At its size, the gap in r²SCAN is typically 20 to 40% too narrow, by our tests, and can be under half the real one."]}, "run_times": {"this_property": ["r²SCAN+SOC single point with band energies (10 atoms, 80 k-points, with a search for the band edges over many further k-points): 29 s on 16 vCPUs (AMD EPYC)."]}}